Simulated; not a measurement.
{"series": "Responses to fields and strains: HfO2 with 1 X on cation sites and 1 anion vacancy, in a cell of 32 formula units, as a (001) film at +2% strain", "what_changes": "the element X", "about": "These values are gathered from the members' own records, and the series may have further members that aren't given here. A pair of members is compared in the methods that have both. The methods disagree on it if two put it in opposite orders, each by more than any stated margin, and it's otherwise too close to tell if one is within that margin. Signs are counted likewise. A percentage is null where the mean size is within the margin. Agreement between methods doesn't show that they're right.", "quantities": [{"quantity": "the polar phase's static permittivity normal to the film", "methods_and_checks": ["DFT, for one domain at 0 K, from structures that the learned potential PET-MAD proposed. Each functional has its own relaxations. Against measurements, the static permittivity of stress-free cells in r²SCAN+rVV10 had errors of −31 to +145% (8 values) in HfO2 and its alloys and −11 to +27% (6 values) in ZrO2 and its alloys."], "members": [{"member": "Sr", "r²SCAN+rVV10": 24.3, "r²SCAN": 26.0, "PBEsol": 25.6, "LDA": 23.3}, {"member": "Mg", "r²SCAN+rVV10": 23.5, "r²SCAN": 24.8, "PBEsol": 24.7, "LDA": 22.7}, {"member": "Ca", "r²SCAN+rVV10": 23.9, "r²SCAN": 25.4, "PBEsol": 25.1, "LDA": 23.0}, {"member": "Ba", "r²SCAN+rVV10": 24.6, "r²SCAN": 26.6, "PBEsol": 25.9, "LDA": 23.6}, {"member": "Be", "r²SCAN+rVV10": 23.7, "r²SCAN": 25.4, "PBEsol": 25.3, "LDA": 23.1}], "agreement": {"margin": 0.2, "all methods": {"on_each_member's_sign": {"agree": 5, "disagree": 0}, "on_each_pair's_order": {"agree": 7, "disagree": 0, "too_close_to_tell": 3}}, "r²SCAN against r²SCAN+rVV10": {"on_each_member's_sign": {"agree": 5, "disagree": 0}, "on_each_pair's_order": {"agree": 8, "disagree": 0, "too_close_to_tell": 2}, "mean_difference": 1.64, "mean_absolute_difference_as_percent_of_the_mean_size": 6.8, "mean_absolute_difference_in_changes_between_members_as_percent_of_their_mean_size": 57.1}, "PBEsol against r²SCAN+rVV10": {"on_each_member's_sign": {"agree": 5, "disagree": 0}, "on_each_pair's_order": {"agree": 8, "disagree": 0, "too_close_to_tell": 2}, "mean_difference": 1.32, "mean_absolute_difference_as_percent_of_the_mean_size": 5.5, "mean_absolute_difference_in_changes_between_members_as_percent_of_their_mean_size": 32.1}, "LDA against r²SCAN+rVV10": {"on_each_member's_sign": {"agree": 5, "disagree": 0}, "on_each_pair's_order": {"agree": 7, "disagree": 0, "too_close_to_tell": 3}, "mean_difference": -0.86, "mean_absolute_difference_as_percent_of_the_mean_size": 3.6, "mean_absolute_difference_in_changes_between_members_as_percent_of_their_mean_size": 35.7}}}, {"quantity": "the polar phase's e33, in C/m²", "methods_and_checks": ["DFT, for one domain at 0 K, from structures that the learned potential PET-MAD proposed. Each functional has its own relaxations. Signs are for an axis along the polarisation, as counted from the fluorite structure. This quantity wasn't checked against measurements in HfO2 or ZrO2."], "members": [{"member": "Sr", "r²SCAN+rVV10": -2.06, "r²SCAN": -2.19, "PBEsol": -2.01, "LDA": -2.0}, {"member": "Mg", "r²SCAN+rVV10": -1.91, "r²SCAN": -1.95, "PBEsol": -1.87, "LDA": -1.91}, {"member": "Ca", "r²SCAN+rVV10": -1.95, "r²SCAN": -2.02, "PBEsol": -1.9, "LDA": -1.91}, {"member": "Ba", "r²SCAN+rVV10": -2.09, "r²SCAN": -2.34, "PBEsol": -2.05, "LDA": -2.03}, {"member": "Be", "r²SCAN+rVV10": -2.32, "r²SCAN": -2.39, "PBEsol": -2.33, "LDA": -2.31}], "agreement": {"margin": 0.015, "all methods": {"on_each_member's_sign": {"agree": 5, "disagree": 0}, "on_each_pair's_order": {"agree": 9, "disagree": 0, "too_close_to_tell": 1}}, "r²SCAN against r²SCAN+rVV10": {"on_each_member's_sign": {"agree": 5, "disagree": 0}, "on_each_pair's_order": {"agree": 10, "disagree": 0}, "mean_difference": -0.112, "mean_absolute_difference_as_percent_of_the_mean_size": 5.4, "mean_absolute_difference_in_changes_between_members_as_percent_of_their_mean_size": 50.0}, "PBEsol against r²SCAN+rVV10": {"on_each_member's_sign": {"agree": 5, "disagree": 0}, "on_each_pair's_order": {"agree": 10, "disagree": 0}, "mean_difference": 0.034, "mean_absolute_difference_as_percent_of_the_mean_size": 1.8, "mean_absolute_difference_in_changes_between_members_as_percent_of_their_mean_size": 13.5}, "LDA against r²SCAN+rVV10": {"on_each_member's_sign": {"agree": 5, "disagree": 0}, "on_each_pair's_order": {"agree": 9, "disagree": 0, "too_close_to_tell": 1}, "mean_difference": 0.034, "mean_absolute_difference_as_percent_of_the_mean_size": 1.6, "mean_absolute_difference_in_changes_between_members_as_percent_of_their_mean_size": 17.7}}}, {"quantity": "the polar phase's d33 with its plane clamped, in pm/V", "methods_and_checks": ["DFT, for one domain at 0 K, from structures that the learned potential PET-MAD proposed. Each functional has its own relaxations. Signs are for an axis along the polarisation, as counted from the fluorite structure. This quantity wasn't checked against measurements in HfO2 or ZrO2."], "members": [{"member": "Sr", "r²SCAN+rVV10": -5.92, "r²SCAN": -6.55, "PBEsol": -6.06, "LDA": -5.75}, {"member": "Mg", "r²SCAN+rVV10": -5.3, "r²SCAN": -5.51, "PBEsol": -5.45, "LDA": -5.31}, {"member": "Ca", "r²SCAN+rVV10": -5.47, "r²SCAN": -5.8, "PBEsol": -5.57, "LDA": -5.35}, {"member": "Ba", "r²SCAN+rVV10": -6.07, "r²SCAN": -7.08, "PBEsol": -6.26, "LDA": -5.91}, {"member": "Be", "r²SCAN+rVV10": -7.04, "r²SCAN": -7.6, "PBEsol": -7.58, "LDA": -7.03}], "agreement": {"margin": 0.05, "all methods": {"on_each_member's_sign": {"agree": 5, "disagree": 0}, "on_each_pair's_order": {"agree": 9, "disagree": 0, "too_close_to_tell": 1}}, "r²SCAN against r²SCAN+rVV10": {"on_each_member's_sign": {"agree": 5, "disagree": 0}, "on_each_pair's_order": {"agree": 10, "disagree": 0}, "mean_difference": -0.548, "mean_absolute_difference_as_percent_of_the_mean_size": 9.2, "mean_absolute_difference_in_changes_between_members_as_percent_of_their_mean_size": 46.6}, "PBEsol against r²SCAN+rVV10": {"on_each_member's_sign": {"agree": 5, "disagree": 0}, "on_each_pair's_order": {"agree": 10, "disagree": 0}, "mean_difference": -0.224, "mean_absolute_difference_as_percent_of_the_mean_size": 3.8, "mean_absolute_difference_in_changes_between_members_as_percent_of_their_mean_size": 22.8}, "LDA against r²SCAN+rVV10": {"on_each_member's_sign": {"agree": 5, "disagree": 0}, "on_each_pair's_order": {"agree": 9, "disagree": 0, "too_close_to_tell": 1}, "mean_difference": 0.09, "mean_absolute_difference_as_percent_of_the_mean_size": 1.6, "mean_absolute_difference_in_changes_between_members_as_percent_of_their_mean_size": 12.5}}}, {"quantity": "the monoclinic phase's static permittivity normal to the film, with its long axis (when stress-free) in the film's plane and its twofold axis in the film's plane", "methods_and_checks": ["DFT, for one domain at 0 K, from structures that the learned potential PET-MAD proposed. Each functional has its own relaxations. Against measurements, the static permittivity of stress-free cells in r²SCAN+rVV10 had errors of −31 to +145% (8 values) in HfO2 and its alloys and −11 to +27% (6 values) in ZrO2 and its alloys."], "members": [{"member": "Sr", "r²SCAN+rVV10": 19.6, "r²SCAN": 20.0, "PBEsol": 20.7, "LDA": 19.8}, {"member": "Mg", "r²SCAN+rVV10": 19.1, "r²SCAN": 19.5, "PBEsol": 20.3, "LDA": 19.4}, {"member": "Ca", "r²SCAN+rVV10": 19.2, "r²SCAN": 19.6, "PBEsol": 20.3, "LDA": 19.4}, {"member": "Ba", "r²SCAN+rVV10": 19.6, "r²SCAN": 20.1, "PBEsol": 20.8, "LDA": 19.8}, {"member": "Be", "r²SCAN+rVV10": 19.0, "r²SCAN": 19.4, "PBEsol": 20.1, "LDA": 19.2}], "agreement": {"margin": 0.2, "all methods": {"on_each_member's_sign": {"agree": 5, "disagree": 0}, "on_each_pair's_order": {"agree": 6, "disagree": 0, "too_close_to_tell": 4}}, "r²SCAN against r²SCAN+rVV10": {"on_each_member's_sign": {"agree": 5, "disagree": 0}, "on_each_pair's_order": {"agree": 6, "disagree": 0, "too_close_to_tell": 4}, "mean_difference": 0.42, "mean_absolute_difference_as_percent_of_the_mean_size": 2.2, "mean_absolute_difference_in_changes_between_members_as_percent_of_their_mean_size": 11.8}, "PBEsol against r²SCAN+rVV10": {"on_each_member's_sign": {"agree": 5, "disagree": 0}, "on_each_pair's_order": {"agree": 6, "disagree": 0, "too_close_to_tell": 4}, "mean_difference": 1.14, "mean_absolute_difference_as_percent_of_the_mean_size": 5.9, "mean_absolute_difference_in_changes_between_members_as_percent_of_their_mean_size": 17.6}, "LDA against r²SCAN+rVV10": {"on_each_member's_sign": {"agree": 5, "disagree": 0}, "on_each_pair's_order": {"agree": 6, "disagree": 0, "too_close_to_tell": 4}, "mean_difference": 0.22, "mean_absolute_difference_as_percent_of_the_mean_size": 1.1, "mean_absolute_difference_in_changes_between_members_as_percent_of_their_mean_size": 11.8}}}]}